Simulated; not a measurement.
{"formula": "Au3Sb", "space_group": "Cmcm", "property": "plasma frequency and Fermi velocity", "method": {"name": "r²SCAN", "program": "The DFT code and BoltzTraP2 26.3.1", "known_error": "In our tests on 28 metals, its plasma frequencies missed the measured ones by 13% in the median and were mostly too high, most of all in the magnets Fe and FeSn, at 1.7 and 2.6 times the measured."}, "notes": ["BoltzTraP2 interpolated the bands from 1500 irreducible k-points. The sums over the Fermi surface are at 300 K, without spin–orbit coupling. The plasma frequency is Drude's, unscreened. All electrons are taken to have one mean free path λ, which isn't calculated. Correlations that make electrons heavier are left out."], "structure": {"cell": {"a": 6.927, "b": 9.891, "c": 4.629}, "sites": [["Au", "4c", 0, 0.1901, 0.25], ["Au", "8g", 0.2098, 0.9166, 0.25], ["Sb", "4c", 0, 0.6451, 0.25]], "relaxed_in": "r²SCAN", "starting_structure": "a calculated one from the Alexandria database"}, "values": {"plasma_frequency_eV": 5.55, "rms_fermi_velocity_1e5_m_per_s": 8.95, "resistivity_times_mean_free_path_1e-16_ohm_m2": 14.9, "lowest_plasma_frequency_eV": 5.13, "highest_plasma_frequency_eV": 6.04, "resistivity_times_mean_free_path_along_best_axis_1e-16_ohm_m2": 12.8, "resistivity_times_mean_free_path_along_worst_axis_1e-16_ohm_m2": 17.0}, "ground_state": {"method": "r²SCAN", "program": "dft", "energy_above_hull_meV_per_atom": 116, "magnetic_order": "none"}, "notes_on_the_results": {"notes": ["The plasma frequency is 6.04 eV along c, 5.42 along b and 5.13 along a, with a root mean square of 5.55. On their own k-mesh, these sums have 0.29 states per eV and atom at the Fermi level.", "The resistivity times λ is 12.8 × 10⁻¹⁶ Ω m² along c, 15.4 along b and 17.0 along a, with a harmonic mean of 14.9.", "The remaining notes are on the crystal's structure and ground state.", "Another structure of this formula, one from Alexandria in space group Pnma, lies 47 meV per atom below the crystal."]}, "run_times": {"this_property": ["r²SCAN single point with band energies (8 atoms, 288 k-points, bands at 90 k-points): 28 s on 4 vCPUs (Intel Xeon).", "r²SCAN single point with band energies, 7 runs (8 atoms, 288 k-points): from 16 s (bands at 320 k-points) to 35 s (bands at 750 k-points) on 16 vCPUs, summing to 2.8 min.", "BoltzTraP2, band interpolation and Boltzmann transport, 4 runs (8 atoms, 5 bands): from 9 s (90 irreducible k-points) to 20 s (1,500 irreducible k-points) on 4 vCPUs (AMD EPYC), summing to 52 s.", "Together these used 50 vCPU-minutes."]}}